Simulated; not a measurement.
{"formula": "In2MoO6", "space_group": "P4_2/mnm", "property": "point defect", "of": {"defect": "O vacancy", "site": ["O", "4f", 0.2827, 0.2827, 0]}, "method": {"name": "HSE06 supercell at one k-point, with the atoms held where r²SCAN left them after a search in PBEsol, and corrected for its size", "program": "VASP 6.6.1, with our DFT code for the band gap and the permittivities, and pydefect 0.10.1 for the correction", "known_error": "Seven anion vacancies' levels were 0.5 eV from measured ones on average."}, "notes": ["Charges from +2 to −2 were calculated, in a supercell of 72 atoms whose images lie 9.6 Å apart. There, at one mean-value k-point, away from Γ, VASP relaxed twelve defect structures with PBEsol, and then, with r²SCAN, the best at each charge that the defect held. A relaxation stops, often at its first step in the second functional, once it is predicted to gain under 4 meV more in the first or 8 meV in the second, and that gain is counted. One that runs out of steps may have up to 50 meV left. The size correction (after Kumagai and Oba) uses a static permittivity of 38 to 40 by axis. Of two sites it is on the one that is lowest at a charge of +2, by 0.36 eV in PBEsol. Its other charges were started only there, and on another site its levels may differ.", "The remaining notes are on the crystal's structure and ground state.", "The gap in r²SCAN is typically 20 to 30% too narrow, by our tests."], "caution": "Some of these results are doubtful; see the notes after them.", "structure": {"cell": {"a": 4.815, "c": 9.549}, "sites": [["In", "4e", 0, 0, 0.3354], ["Mo", "2a", 0, 0, 0], ["O", "4f", 0.2827, 0.2827, 0], ["O", "8j", 0.3118, 0.3118, 0.3505]], "relaxed_in": "r²SCAN", "starting_structure": "a calculated one from the Alexandria database"}, "values": {"host_band_gap_eV": 2.32, "stable_charges": null, "transition_levels": [{"charges": "+2/+1", "above_valence_band_eV": null, "below_conduction_band_eV": null}, {"charges": "+1/0", "above_valence_band_eV": null, "below_conduction_band_eV": null}]}, "ground_state": {"method": "r²SCAN", "program": "our DFT code", "energy_above_hull_meV_per_atom": 79, "magnetic_order": "none"}, "notes_on_the_results": {"notes": ["VASP then ran HSE06 on two of the defect's structures and on the perfect cell, with the atoms held. Those are the states that were stable in r²SCAN or might become so, and the hybrid hasn't tested any other charge. The valence-band top is the perfect cell's highest level, moved by r²SCAN's step from its k-point to the true top, and the gap of 2.3 eV is HSE06's by our DFT code.", "As the Fermi level rises through the gap, the defect's charge seems to go from +2 to +1, then 0. (+2/+1) isn't settled: at a charge of +1, the study in r²SCAN, with self-interaction taken out, traps its electron, and the hybrid binds it less than that study does, and by under 0.6 eV if at all, on a structure from that study. (+1/0) isn't settled: at a charge of +1, the study in r²SCAN, with self-interaction taken out, traps its electron, and the hybrid binds it less than that study does, and by under 0.6 eV if at all, on a structure from that study. It isn't known whether the defect can turn negative.", "Counting from the valence-band top, the study from r²SCAN's energies, in the same gap, has (+2/+1) at 2.00 eV; (+1/0) not settled. That study's energy at a charge of +1 isn't plain r²SCAN's, whose self-interaction tends to spread a carrier. The trapped electron's energy is taken from its orbital, as calculated in the same structure without that carrier.", "At a charge of +2, its nearest Mo (at first 1.93 Å away) moves about 0.3 Å outwards, and its 2 nearest In (at first 2.16 Å away) move about 0.2 Å outwards.", "With self-interaction taken out, the study in r²SCAN traps an electron 0.31 eV from the conduction-band bottom, at a charge of +1. Methods can differ by half an eV or more on such a carrier, even on one structure.", "These further numbers aren't settled. A state at a charge of +1 isn't counted, since a carrier is bound less than in r²SCAN with its self-interaction taken out. If it is counted, then by HSE06's own states, at +2 and +1, (+2/+1) lies 0.17 eV below the conduction-band bottom."]}, "run_times": {"this_property": ["Our DFT code, r²SCAN single point (18 atoms, 75 k-points): 8 s on 4 vCPUs (Intel Xeon 6975P-C).", "Our DFT code, HSE06 single point (18 atoms, 64 k-points): 39 s on 16 vCPUs (AMD EPYC).", "Our DFT code, r²SCAN single point with band energies (18 atoms, 108 k-points, bands at 4 k-points): 12 s on 4 vCPUs (AMD EPYC).", "Our DFT code, r²SCAN DFPT Γ-point phonons, permittivity and Born charges with their ground state (18 atoms, 100 k-points, further k-points of its own for the field's response): 76 s on 16 vCPUs (AMD EPYC).", "pydefect, finite-size charge corrections, 17 runs: 2 to 6 s each on 4 vCPUs, summing to 48 s.", "Its runs, timed or not, include those on the perfect crystal, and the semilocal search for the defect's structures."]}}